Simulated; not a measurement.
{"formula": "La2AgIrO6", "space_group": "R-3", "property": "magnetic ground state among collinear orders", "method": {"name": "r²SCAN", "program": "Our DFT code, and our DFT code for spin–orbit coupling, in r²SCAN's locally collinear form", "known_error": "On insulators without a U in our tests, it told rightly whether a magnet has a net moment or is an antiferromagnet in 124 of 135, missed measured ordered moments by 0.4 μB on average, and gave an order to 9 of 22 that really have none. Its competing phases and elements may have used any of our builds. Put on one zero, their energies agreed within 0.13 meV per atom in nine of ten, but about one magnetic run in fifty ended in another state."}, "notes": ["The moments are spins alone, and a site's is that within a sphere whose radius is about 0.4 of its atom's shortest bond. That holds only a third to three quarters of a 4d or 5d ion's spin.", "The values with spin–orbit coupling rest on a further run, with no atom moved and the spins started along c. All the others leave it out.", "The ground state's two gaps alone don't show whether spin–orbit coupling has inverted the bands.", "The magnetic orders were compared without spin–orbit coupling, which is strong on Ir, and can change which is lowest."], "caution": "Some of these results are doubtful; see the notes after them.", "structure": {"cell": {"a": 6.017, "c": 13.226}, "sites": [["Ag", "3a", 0, 0, 0], ["La", "6c", 0, 0, 0.2594], ["Ir", "3b", 0, 0, 0.5], ["O", "18f", 0.0348, 0.288, 0.5832]], "relaxed_in": "r²SCAN", "starting_structure": "a calculated one from the Alexandria database"}, "values": {"magnetic_order": "antiferromagnetic", "kind_of_order_is_decided_in_this_method": true, "net_moment_μB_per_formula_unit": 0.0, "site_moments_μB": {"Ir": [0.8, -0.8], "O": [0.09, -0.09]}, "with_spin_orbit": {"sizes_of_spin_moments_μB": {"Ir": 0.69}}, "without_it_on_the_same_k_points": {"sizes_of_spin_moments_μB": {"Ir": 0.81}}, "list_of_orders": [{"order": "the ground state's order (spins opposed in 1/3 of the Ir–Ir pairs at 5.61 Å)", "energy_meV_per_magnetic_atom": -8.9}, {"order": "spins opposed in 2/3 of the Ir–Ir pairs at 5.61 Å", "energy_meV_per_magnetic_atom": -5.1}, {"order": "spins opposed in all of the Ir–Ir pairs at 5.61 Å", "energy_meV_per_magnetic_atom": -0.8}, {"order": "parallel spins", "energy_meV_per_magnetic_atom": 0}]}, "ground_state": {"method": "r²SCAN", "program": "Our DFT code, and our DFT code for spin–orbit coupling, in r²SCAN's locally collinear form", "energy_above_hull_meV_per_atom": 62}, "repeats": [{"of": "relaxation and ground state", "report": ["VASP relaxed La₂AgIrO₆ again in r²SCAN, from our DFT code's structure but with its own starting spins, with VASP's own PAW files and energies of the elements. Our DFT code's values are in brackets.", "It has space group R-3, with a = 6.017 Å (6.017 Å), c = 13.234 Å (13.226 Å), and no atom shifted by more than 0.003 Å within the cell.", "Formation energy: −2.181 eV per atom (−2.168).", "Volume: 13.83 Å³ per atom (13.82).", "Gap: 0.20 eV (0.19).", "Net moment: 0.00 μB per formula unit (0.00).", "Largest site moment: 0.81 μB (0.80).", "Magnetism: antiferromagnetic, with no net moment. Spins are opposed in 1/3 of the Ir–Ir pairs at 5.61 Å and in 2/3 at 6.02 Å. The spins form alternating (101) layers, 4.8 Å apart. The moments within atomic spheres, whose radii are about 0.4 of each atom's shortest bond and so grow with it, are Ir ±0.81, O ±0.09 μB.", "This is the lowest state found from five collinear starts. On the structure relaxed from parallel spins, rougher runs with fewer k-points give the states these energies in meV per Ir, by the share of Ir–Ir pairs that are opposed: this order (1/3 at 5.61 Å), −9.3; 2/3 at 5.61 Å, −3.2; parallel, 0; all at 5.61 Å, +0.6. With the full k-points, and relaxed only where that promised a gain, this state lies 9.0 meV per Ir below parallel spins. Relaxing this order promised next to no gain, so its structure is the one to which the parallel start relaxed. The list leaves out the state without moments, which lies at +271."], "run_times": {"this_calculation": ["VASP, r²SCAN single point, 5 runs (light settings): from 1.9 min (10 atoms, 98 k-points) to 14 min (20 atoms, 49 k-points, spin-polarised) on 4 vCPUs (AMD EPYC), summing to 26 min.", "VASP, r²SCAN single point, 5 runs (spin-polarised): from 3.0 min (10 atoms, 162 k-points) to 85 min (20 atoms, 64 k-points, light settings) on 16 vCPUs, summing to 2.6 h.", "The learned potential PET-OMat, finite-difference Hessian to precondition DFT's relaxation (10 atoms): 12 s on 4 vCPUs (AMD EPYC).", "VASP, r²SCAN relaxation (10 atoms, 4×4×4 k-mesh, spin-polarised, 2 steps): 5.0 min on 16 vCPUs (AMD EPYC).", "VASP, r²SCAN single point with band energies (20 atoms, 108 k-points, bands at 329 k-points, spin-polarised): 1.7 h on 32 vCPUs (AMD EPYC).", "Together these used 99 vCPU-hours."]}}], "notes_on_the_results": {"notes": ["By their coarse meshes of k-points, the list's energies can be several meV off.", "Spins are opposed in 1/3 of the Ir–Ir pairs at 5.61 Å and in 2/3 at 6.02 Å. The spins form alternating (101) layers, 4.8 Å apart.", "This is the lowest state found from five collinear starts. The list's distances and energies, per Ir, are from rougher runs with fewer k-points, on the structure relaxed from parallel spins. With the full k-points, and relaxed only where that promised a gain, this state lies 8.6 meV per Ir below parallel spins. Relaxing this order promised next to no gain, so its structure is the one to which the parallel start relaxed. The list leaves out the state without moments, which lies at +259.", "Without a U, the gap in r²SCAN of a compound with moments on an open d shell can be several times too narrow.", "The two runs' gaps are 0.32 eV with the coupling and 0.20 eV without it. The gap with the coupling is given as it stands, so its difference from the ground state's own gap includes the change of PAW data. With the coupling, single spins ended up to 90° from their starting order and axis, so its changes include that.", "With spin–orbit coupling, Ir's spin density can point many ways within each atom, and r²SCAN has no unique form for that. The run with it takes the locally collinear form, which follows the spin's direction at each point. The gap and Ir's spin can depend strongly on that choice, and on the code. The projected form, which is our DFT code's default and takes only the spin along one axis, tends to give narrower gaps, and the multicollinear form wider ones. None is known to be the most accurate.", "The integral of the spin density's size, whatever its direction, is 1.64 μB per formula unit with the coupling and 1.87 without it."]}}